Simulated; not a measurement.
{"formula": "TaNbCrMn", "space_group": "F-43m", "property": "plasma frequency and Fermi velocity", "method": {"name": "r²SCAN", "program": "The DFT code and BoltzTraP2 26.3.1", "known_error": "In our tests on 28 metals, its plasma frequencies missed the measured ones by 13% in the median and were mostly too high, most of all in the magnets Fe and FeSn, at 1.7 and 2.6 times the measured."}, "notes": ["BoltzTraP2 interpolated the bands from 120 irreducible k-points. The sums over the Fermi surface are at 300 K, without spin–orbit coupling. The plasma frequency is Drude's, unscreened. All electrons are taken to have one mean free path λ, which isn't calculated. Correlations that make electrons heavier are left out.", "These are the figures of the magnetic order that is given, and can change much with that order.", "The remaining notes are on the crystal's structure and ground state.", "r²SCAN puts the magnetic metals Cr, Fe and Co too low in energy beside many of their compounds, so one that has been made can seem unstable, most of all where that element is among its competing phases.", "r²SCAN can give a metal moments that are too large, or that the real one lacks, and can choose the wrong order."], "values": {"plasma_frequency_eV": 5.39, "rms_fermi_velocity_1e5_m_per_s": 5.65, "resistivity_times_mean_free_path_1e-16_ohm_m2": 10.8, "spin_polarisation_of_current_percent": -53}, "structure": {"cell": {"a": 6.14}, "sites": [["Ta", "4a", 0, 0, 0], ["Nb", "4b", 0.5, 0.5, 0.5], ["Cr", "4c", 0.25, 0.25, 0.25], ["Mn", "4d", 0.75, 0.75, 0.75]], "relaxed_in": "r²SCAN", "starting_structure": "a calculated one from the Alexandria database"}, "ground_state": {"method": "r²SCAN", "program": "dft", "energy_above_hull_meV_per_atom": 104, "magnetic_order": "ferromagnetic"}, "notes_on_the_results": {"notes": ["The mean plasma frequency is 2.60 eV for the majority spin and 4.72 eV for the minority spin, which add in squares. In these sums the two spins have 0.10 and 0.40 states per eV and atom, with root-mean-square velocities of 6.10 and 5.53 × 10⁵ m/s. With one relaxation time, the current's spin polarisation is 53%, in favour of the minority spin."]}, "run_times": {"this_property": ["r²SCAN single point with band energies, 3 runs (4 atoms, 15×15×15 k-mesh, spin-polarised): from 33 s (bands at 56 k-points) to 59 s (bands at 320 k-points) on 4 vCPUs (Intel Xeon), summing to 2.1 min.", "BoltzTraP2, band interpolation and Boltzmann transport, 2 runs (4 atoms, 9 bands): 24 s (56 irreducible k-points) and 27 s (120 irreducible k-points) on 4 vCPUs (AMD EPYC).", "Together these used 12 vCPU-minutes."]}}